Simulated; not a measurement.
{"formula": "BeFe2PaO6", "space_group": "P1", "property": "band gap", "method": {"name": "HSE06, without phonons or spin–orbit coupling, but for the values that name the coupling", "program": "dft", "known_error": "In our tests on 44 magnetic insulators of 3d metals, HSE06 missed the measured gap, mostly an edge of absorption, by 0.7 eV on average, and was usually too wide."}, "notes": ["Whether the gap is direct is judged in the zone of the magnetic cell, which is twice as large as the crystal's primitive cell and folds its bands.", "That is with the moments along c, and is only an estimate, since a magnet's band edges may be other states in the two methods.", "The remaining notes are on the crystal's structure and ground state.", "Few compounds of Pa have been made, so a missing competing phase is likelier than usual.", "r²SCAN+U can choose the wrong magnetic order, or give one to a crystal that really has none."], "caution": "The crystal's structure or ground state is in some doubt; see the notes after the results.", "structure": {"cell": {"a": 4.651, "b": 5.332, "c": 5.592, "alpha": 62.24, "beta": 65.53, "gamma": 79.1}, "sites": [["Be", "1a", 0, 0, 0], ["Fe", "1a", 0.4282, 0.3833, 0.1105], ["Fe", "1a", 0.6106, 0.0407, 0.734], ["Pa", "1a", 0.2681, 0.6761, 0.5344], ["O", "1a", 0.0864, 0.0126, 0.6675], ["O", "1a", 0.1667, 0.7156, 0.1695], ["O", "1a", 0.1685, 0.2832, 0.946], ["O", "1a", 0.5741, 0.3824, 0.3906], ["O", "1a", 0.6236, 0.0121, 0.1404], ["O", "1a", 0.6679, 0.6504, 0.7217]], "relaxed_in": "r²SCAN+U (U = 2.5 eV on Fe)", "starting_structure": "a calculated one from the Alexandria database"}, "values": {"band_gap_eV": 1.89, "gap_type": "indirect, but nearly direct", "least_direct_gap_eV": 1.91, "band_gap_with_spin_orbit_eV": 1.84, "sizes_of_the_largest_moments_within_atomic_spheres_μB": {"Fe": 3.92, "O": 0.12}}, "ground_state": {"method": "r²SCAN+U", "program": "dft", "energy_above_hull_meV_per_atom": 164, "band_gap_eV": 1.28, "band_gap_with_spin_orbit_eV": 1.24, "magnetic_order": "antiferromagnetic"}, "notes_on_the_results": {"notes": ["The gap with spin–orbit coupling is HSE06's, less the 0.05 eV that the coupling takes from the gap in r²SCAN+U on this structure.", "The remaining notes are on the crystal's structure and ground state.", "The lowest calculated mixture of competing phases rests on the fitted energy of Fe, with which that metal's compounds are usually off by 0.1 eV for each of its atoms, and seldom by over 0.3. Alloys and other metal-rich compounds of Fe are left out in r²SCAN+U, and one of them might lower the mixture."]}, "run_times": {"this_property": ["HSE06 single point with band energies (20 atoms, 40 k-points, bands at 4 k-points, spin-polarised): 10 min on 16 vCPUs (Intel Xeon)."]}}